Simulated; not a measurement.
{"formula": "Ba3Mo2O9", "space_group": "R-3c", "property": "orbital make-up of the electronic states", "method": {"name": "r²SCAN, with Löwdin's projections of the states", "program": "our DFT code", "known_error": "In our tests on 61 crystals, our DFT code and VASP agreed within 0.05 eV on a centre and 1 point on a share nine times in ten, but another choice of orbitals often changes a share by 10 to 60% of itself, and typically moves a centre by 0.1 eV, or by 0.3 for an early metal's d and 0.7 for a metal's p."}, "notes": ["Our DFT code projects the states on free atoms' orbitals, made orthogonal by Löwdin's method, and our own script averages over energy, so counts and shares are approximate.", "A shell's centre is the mean energy of the middle 80% of its filled states, over all its element's atoms, and its marks are the means around their 10% and 90% points. Its count includes its share of the bonds, so a formally empty shell has one too.", "What a shell has below the lowest energy that is counted, as in the 2s bands of N, O and F, is left out, so its count can be short.", "Energies are from the valence-band top, and states are counted down to −12 eV, or −17 for Ba 5p. A shell may have gaps between its marks, so its centre is a mean and needn't be a level. Weight in a distant band can pull a mark far out, and the centre too.", "The shares of the highest filled and the lowest empty state are means over any states that are degenerate with them. Those within 0.3 eV can differ, since a flatter band nearby can outweigh that state.", "The rest of the states lies in shells that aren't named, such as most elements' outer s, or in no orbital, as between the atoms. Most metals' empty p shells aren't projected on, so their neighbours' counts and shares take in part of that weight.", "The empty d shell of Ba is projected on for the shares, and not for the counts.", "The d shell of Ba is wide enough to take in part of the neighbours' states, so its weight in the filled states can be too high.", "These states are calculated without spin–orbit coupling, which would split Ba 5p.", "The remaining notes are on the crystal's structure and ground state.", "In a wide-gap oxide of Ti, V, Nb, Ta, Mo or W, the gap in r²SCAN is typically 0 to 15% below the measured edge of absorption, by our tests."], "structure": {"cell": {"a": 10.131, "c": 13.934}, "sites": [["Ba", "18e", 0.327, 0, 0.25], ["Mo", "12c", 0, 0, 0.1441], ["O", "18e", 0.8537, 0, 0.25], ["O", "36f", 0.0004, 0.161, 0.4102]], "relaxed_in": "r²SCAN", "starting_structure": "a calculated one from the Alexandria database"}, "values": {"filled_shells": {"Ba 5p": {"electrons_per_atom": 5.9, "centre_eV": -10.65, "lower_mark_eV": -10.9, "upper_mark_eV": -9.7}, "Mo 4d": {"electrons_per_atom": 3.4, "centre_eV": -4.15, "lower_mark_eV": -4.7, "upper_mark_eV": -3.1}, "O 2p": {"electrons_per_atom": 5.0, "centre_eV": -2.17, "lower_mark_eV": -4.4, "upper_mark_eV": -0.4}}, "shares_within_0.3_eV_of_the_valence_band_top_percent": {"O 2p": 94, "Ba 5d": 3, "the rest": 2}, "shares_within_0.3_eV_of_the_conduction_band_bottom_percent": {"Mo 4d": 61, "O 2p": 29, "Ba 5d": 6, "the rest": 4}, "shares_of_the_highest_filled_state_percent": {"O 2p": 96, "Ba 5d": 2, "the rest": 1}, "shares_of_the_lowest_empty_state_percent": {"Mo 4d": 63, "O 2p": 26, "Ba 5d": 7, "the rest": 4}}, "ground_state": {"method": "r²SCAN", "program": "our DFT code", "energy_above_hull_meV_per_atom": 8, "magnetic_order": "none"}, "notes_on_the_results": {"notes": ["The highest energy at which Ba 5p holds most of the states is −10.41 eV, and the next band begins 5.45 eV above that."]}, "run_times": {"this_property": ["Our DFT code, r²SCAN single point with density of states, 2 runs (28 atoms, 4×4×4 k-mesh, 8×8×8 k-mesh for the density of states): 39 to 44 s each on 16 vCPUs (AMD EPYC).", "Of these, the runs added for the analysis of the shells (methods run: r²SCAN) used 12 vCPU-minutes.", "Of these, the runs added for the analysis of the band edges (methods run: r²SCAN) used 10 vCPU-minutes.", "A calculation may also rest on runs that weren't added for it."]}}